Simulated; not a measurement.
{"formula": "Ca2Pt4AuGe3", "space_group": "P-4m2", "property": "plasma frequency and Fermi velocity", "method": {"name": "r²SCAN", "program": "The DFT code and BoltzTraP2 26.3.1", "known_error": "In our tests on 28 metals, its plasma frequencies missed the measured ones by 13% in the median and were mostly too high, most of all in the magnets Fe and FeSn, at 1.7 and 2.6 times the measured."}, "notes": ["BoltzTraP2 interpolated the bands from 276 irreducible k-points. The sums over the Fermi surface are at 300 K, without spin–orbit coupling. The plasma frequency is Drude's, unscreened. All electrons are taken to have one mean free path λ, which isn't calculated. Correlations that make electrons heavier are left out."], "structure": {"cell": {"a": 4.181, "c": 10.899}, "sites": [["Ca", "2g", 0, 0.5, 0.2548], ["Pt", "1a", 0, 0, 0], ["Pt", "1b", 0.5, 0.5, 0], ["Pt", "2g", 0, 0.5, 0.6535], ["Au", "1c", 0.5, 0.5, 0.5], ["Ge", "1d", 0, 0, 0.5], ["Ge", "2g", 0, 0.5, 0.8715]], "relaxed_in": "r²SCAN", "starting_structure": "a calculated one from the Alexandria database"}, "values": {"plasma_frequency_eV": 4.49, "rms_fermi_velocity_1e5_m_per_s": 5.44, "resistivity_times_mean_free_path_1e-16_ohm_m2": 13.9, "lowest_plasma_frequency_eV": 3.48, "highest_plasma_frequency_eV": 4.91, "resistivity_times_mean_free_path_along_best_axis_1e-16_ohm_m2": 11.0, "resistivity_times_mean_free_path_along_worst_axis_1e-16_ohm_m2": 28.8}, "ground_state": {"method": "r²SCAN", "program": "dft", "energy_above_hull_meV_per_atom": 56, "magnetic_order": "none"}, "notes_on_the_results": {"notes": ["The plasma frequency is 4.91 eV in the ab plane and 3.48 along c, with a root mean square of 4.49. On their own k-mesh, these sums have 0.50 states per eV and atom at the Fermi level.", "The resistivity times λ is 11.0 × 10⁻¹⁶ Ω m² in the ab plane and 28.8 along c, with a harmonic mean of 13.9."]}, "run_times": {"this_property": ["r²SCAN single point with band energies (10 atoms, 256 k-points, bands at 50 k-points): 44 s on 4 vCPUs (Intel Xeon).", "r²SCAN single point with band energies, 4 runs (10 atoms, 256 k-points): from 20 s (bands at 320 k-points) to 32 s (bands at 276 k-points) on 16 vCPUs, summing to 1.7 min.", "BoltzTraP2, band interpolation and Boltzmann transport, 3 runs (10 atoms, 7 bands): from 7 s (276 irreducible k-points) to 8 s (115 irreducible k-points) on 4 vCPUs (AMD EPYC), summing to 23 s.", "Together these used 32 vCPU-minutes."]}}